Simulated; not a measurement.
{"material": "amorphous Hf₀.₉Al₀.₁O₁.₉₅ on Si", "family": "amorphous insulators on silicon, germanium and other cubic channels", "design": {"channel": "Si", "host": "Hf", "guest": "Al", "share": 0.1, "nitrogen": 0}, "what": "one periodic stack of amorphous Hf₀.₉Al₀.₁O₁.₉₅ and Si(001), with two interfaces", "formula": "Al4Hf34O90Si88", "method": "A stack is periodic, with two abrupt interfaces on Si(001), and has no native oxide, interlayer, hydrogen or fixed charge. The insulator has just enough extra anions to take the electrons of the faces' cut bonds. The insulator was melted and quenched between the faces by the learned potential PET-MAD, with every mass set to 25 u, under restraints that keep the channel whole, its back bonds free of anions, the anions apart and the film unpolarised. Then r²SCAN relaxed it for up to about eight steps at one k-point, with the channel's inner planes held, and lined up the two sides by the potentials at their atoms. The insulator's edges are medians over 6 cells of the glass alone, which PET-MAD quenched and r²SCAN relaxed. They are from PBE0 with 1/ε∞ of exact exchange, in one snapshot of PET-MAD's zero-point and 300 K vibrations. The channel's edges are HSE06's at r²SCAN's lattice, with the valence edge raised as spin–orbit coupling raises r²SCAN's. The code is our DFT code, but for the channel's lattice and spin–orbit shift and the glass's ε∞, which are VASP's.", "check_against_measurements": {"summary": "This method failed its check, against internal photoemission from one group on 12 channels and photoemission from seven groups on silicon. Between channels, a change in the insulator's conduction edge over the channel's valence edge was 0.68 eV off (root mean square), where 0.5 was allowed and predicting no change gives 0.70. A change of insulator was 0.69 eV off for electrons, against 0.64, and 0.87 for holes, against 0.92. Without silica, both were about twice as far off as predicting no change. Against internal photoemission, the conduction edges of insulators other than silica lay 0.5 eV too low on silicon, on average, and 0.5 eV too high on germanium. Barriers for holes were 0.7 eV too high on average, and Al₂O₃'s and HfO₂'s on silicon 0.9 to 2.3 eV too high. Nine of the alloy channels weren't compared, SiGe among them. The channel's gap, which the barrier for electrons subtracts, is unchecked, as are the density, the permittivity and the bonds.", "properties": {}}, "caveats": ["The potential feels no long-range field, and it sets where the ions near the interface end up, and so the interface's dipole. Melting eight pairs again in r²SCAN moved their mean barriers by up to 0.7 eV, and the standard errors leave that out.", "A stack has a gap if r²SCAN gives it over 0.3 eV at its one k-point. The others are averaged in, and the mean is unsound if they are the majority.", "By our own rule, a cell is partly crystallised if its cations' strongest Bragg peak is over half a perfect crystal's. Glassy ones have 0.15 to 0.4 of it, and some lie between.", "The hybrid's gaps of these glasses can miss those of real films by about 2 eV either way. Silica's is 9.9 eV against a measured 8.9 (Afanas'ev and Stesmans, 2000)."], "against_photoemission": "This very pair wasn't compared. In the check's HfO₂ on Si, the insulator's conduction edge over the channel's valence edge is 0.65 eV below the median of 3 series of measurements (whose values span 0.1 eV), and the barrier for holes is 1.12 eV above the median of 6 series of measurements (whose values span 0.6 eV). In the check's Hf₀.₉Si₀.₁O₂ on Si, the insulator's conduction edge over the channel's valence edge is 0.25 eV below one group's measured value, and the barrier for holes is 0.63 eV above one group's measured value. This design may miss by another amount.", "this_stack": {"electron_barrier_ev": 1.148, "hole_barrier_ev": 3.802, "r2scan_gap_at_one_k_point_ev": 1.231}, "mean_of_all_stacks": {"electron_barrier_ev": 1.176, "hole_barrier_ev": 3.774, "percent_with_a_gap": 100.0}, "partly_crystallised": false, "strongest_bragg_peak_of_the_cations": 0.229, "mean_atom_of_the_channel_faces": {"bonds_to_insulator_anions": 2.062, "bonds_to_insulator_cations": 0.0, "bonds_along_the_face": 0.0, "share_with_under_four_bonds": 0.0}, "largest_force_left_ev_angstrom": 0.109, "quench_ps": 13.8, "structure_from_learned_potential": {"lattice_angstrom": [[10.88, 0.0, 0.0], [0.0, 10.88, 0.0], [0.0, 0.0, 29.643]], "sites_fractional": [["Si", 0.9898, 0.9721, 0.4623], ["Si", 0.2865, 0.2653, 0.46], ["Si", 0.9841, 0.4855, 0.4633], ["Si", 0.2806, 0.7707, 0.4645], ["Si", 0.481, 0.9914, 0.4576], ["Si", 0.7814, 0.2754, 0.4567], ["Si", 0.4835, 0.4764, 0.4494], ["Si", 0.7722, 0.7703, 0.4617], ["Si", 0.13, 0.3748, 0.4186], ["Si", 0.3765, 0.1257, 0.4092], ["Si", 0.1303, 0.8677, 0.4159], ["Si", 0.3699, 0.6259, 0.4126], ["Si", 0.6332, 0.3707, 0.409], ["Si", 0.8878, 0.1235, 0.416], ["Si", 0.6287, 0.878, 0.4164], ["Si", 0.8771, 0.6252, 0.4154], ["Si", 0.0068, 0.2512, 0.3692], ["Si", 0.2462, 0.9978, 0.3673], ["Si", 0.0024, 0.7485, 0.3684], ["Si", 0.245, 0.5002, 0.368], ["Si", 0.5034, 0.2488, 0.365], ["Si", 0.7531, 0.0039, 0.3693], ["Si", 0.5022, 0.7515, 0.3688], ["Si", 0.753, 0.5049, 0.3667], ["Si", 0.125, 0.125, 0.3211], ["Si", 0.375, 0.375, 0.3211], ["Si", 0.125, 0.625, 0.3211], ["Si", 0.375, 0.875, 0.3211], ["Si", 0.625, 0.125, 0.3211], ["Si", 0.875, 0.375, 0.3211], ["Si", 0.625, 0.625, 0.3211], ["Si", 0.875, 0.875, 0.3211], ["Si", 0.0, 0.0, 0.2753], ["Si", 0.25, 0.25, 0.2753], ["Si", 0.0, 0.5, 0.2753], ["Si", 0.25, 0.75, 0.2753], ["Si", 0.5, 0.0, 0.2753], ["Si", 0.75, 0.25, 0.2753], ["Si", 0.5, 0.5, 0.2753], ["Si", 0.75, 0.75, 0.2753], ["Si", 0.125, 0.375, 0.2294], ["Si", 0.375, 0.125, 0.2294], ["Si", 0.125, 0.875, 0.2294], ["Si", 0.375, 0.625, 0.2294], ["Si", 0.625, 0.375, 0.2294], ["Si", 0.875, 0.125, 0.2294], ["Si", 0.625, 0.875, 0.2294], ["Si", 0.875, 0.625, 0.2294], ["Si", 0.0, 0.25, 0.1835], ["Si", 0.25, 0.0, 0.1835], ["Si", 0.0, 0.75, 0.1835], ["Si", 0.25, 0.5, 0.1835], ["Si", 0.5, 0.25, 0.1835], ["Si", 0.75, 0.0, 0.1835], ["Si", 0.5, 0.75, 0.1835], ["Si", 0.75, 0.5, 0.1835], ["Si", 0.125, 0.125, 0.1376], ["Si", 0.375, 0.375, 0.1376], ["Si", 0.125, 0.625, 0.1376], ["Si", 0.375, 0.875, 0.1376], ["Si", 0.625, 0.125, 0.1376], ["Si", 0.875, 0.375, 0.1376], ["Si", 0.625, 0.625, 0.1376], ["Si", 0.875, 0.875, 0.1376], ["Si", 0.0012, 0.998, 0.0925], ["Si", 0.2489, 0.2545, 0.0886], ["Si", 0.9975, 0.4973, 0.0893], ["Si", 0.2518, 0.7478, 0.0927], ["Si", 0.4988, 0.0026, 0.0907], ["Si", 0.7559, 0.2485, 0.0924], ["Si", 0.4952, 0.5006, 0.0911], ["Si", 0.7478, 0.7534, 0.0912], ["Si", 0.1156, 0.3715, 0.0397], ["Si", 0.3835, 0.1335, 0.0429], ["Si", 0.1326, 0.877, 0.0483], ["Si", 0.3617, 0.6194, 0.0442], ["Si", 0.6274, 0.3724, 0.0487], ["Si", 0.8803, 0.1225, 0.0462], ["Si", 0.6246, 0.8796, 0.0444], ["Si", 0.8735, 0.6296, 0.0449], ["Si", 0.0221, 0.2093, 0.9939], ["Si", 0.2421, 0.0157, 0.0021], ["Si", 0.024, 0.7382, 0.0036], ["Si", 0.2419, 0.4936, 0.9933], ["Si", 0.5411, 0.2314, 0.9981], ["Si", 0.7442, 0.0175, 0.9996], ["Si", 0.502, 0.7386, 0.0037], ["Si", 0.7197, 0.5223, 0.0043], ["Hf", 0.4281, 0.753, 0.7084], ["O", 0.0378, 0.5527, 0.613], ["Hf", 0.235, 0.1763, 0.8309], ["O", 0.8023, 0.208, 0.8111], ["O", 0.6982, 0.1913, 0.6013], ["O", 0.8081, 0.0758, 0.6647], ["Hf", 0.5928, 0.231, 0.5487], ["Hf", 0.5423, 0.849, 0.8224], ["O", 0.3987, 0.8285, 0.651], ["O", 0.3439, 0.3763, 0.9868], ["O", 0.5437, 0.984, 0.8757], ["O", 0.6882, 0.4418, 0.6521], ["O", 0.4273, 0.1774, 0.5796], ["O", 0.5818, 0.4038, 0.5591], ["O", 0.3632, 0.8741, 0.8378], ["Hf", 0.089, 0.6302, 0.9137], ["O", 0.4949, 0.4765, 0.8946], ["O", 0.2412, 0.7273, 0.5154], ["Hf", 0.0379, 0.1806, 0.6491], ["O", 0.9318, 0.9254, 0.871], ["O", 0.1189, 0.6271, 0.7935], ["Hf", 0.3675, 0.9948, 0.8991], ["O", 0.5129, 0.4474, 0.7576], ["O", 0.1151, 0.5218, 0.7011], ["O", 0.1339, 0.1105, 0.9855], ["O", 0.8156, 0.2964, 0.7286], ["O", 0.7242, 0.5015, 0.7848], ["Hf", 0.6165, 0.5799, 0.5466], ["Hf", 0.2535, 0.7427, 0.8109], ["Hf", 0.866, 0.5127, 0.6374], ["O", 0.3587, 0.5863, 0.6908], ["Al", 0.7974, 0.0609, 0.603], ["O", 0.9671, 0.2278, 0.9432], ["O", 0.8508, 0.3751, 0.8777], ["O", 0.0572, 0.9909, 0.6781], ["Hf", 0.8128, 0.7904, 0.5726], ["O", 0.2602, 0.1889, 0.506], ["O", 0.6114, 0.6289, 0.9947], ["Hf", 0.739, 0.2632, 0.667], ["O", 0.1861, 0.1044, 0.6126], ["O", 0.5583, 0.693, 0.7798], ["O", 0.9459, 0.0068, 0.758], ["O", 0.7286, 0.7743, 0.9174], ["Hf", 0.6642, 0.3196, 0.7674], ["Hf", 0.1261, 0.9427, 0.7399], ["O", 0.4865, 0.906, 0.7538], ["O", 0.5974, 0.1423, 0.7694], ["O", 0.695, 0.5436, 0.8662], ["O", 0.5835, 0.2886, 0.7023], ["O", 0.3013, 0.9525, 0.558], ["O", 0.7692, 0.8382, 0.7382], ["O", 0.2674, 0.8017, 0.7452], ["O", 0.4179, 0.1295, 0.8206], ["O", 0.0367, 0.5495, 0.509], ["Hf", 0.3485, 0.7837, 0.5885], ["O", 0.3783, 0.1249, 0.69], ["O", 0.1129, 0.6247, 0.9847], ["O", 0.8215, 0.9764, 0.9559], ["O", 0.1935, 0.0248, 0.8726], ["Hf", 0.2236, 0.4992, 0.6486], ["O", 0.0612, 0.0051, 0.5087], ["O", 0.3582, 0.172, 0.9074], ["Al", 0.8647, 0.8523, 0.9214], ["O", 0.5254, 0.7014, 0.8611], ["Hf", 0.1048, 0.654, 0.5597], ["Hf", 0.6229, 0.123, 0.8383], ["O", 0.0891, 0.8689, 0.8054], ["O", 0.1629, 0.8075, 0.6014], ["O", 0.5917, 0.3274, 0.8352], ["Hf", 0.5175, 0.4661, 0.6881], ["O", 0.8739, 0.8781, 0.4732], ["O", 0.9928, 0.7897, 0.9521], ["O", 0.7091, 0.9469, 0.8191], ["O", 0.3951, 0.3686, 0.4727], ["O", 0.0644, 0.4919, 0.8679], ["O", 0.2348, 0.5057, 0.9352], ["O", 0.0341, 0.1794, 0.8354], ["O", 0.0403, 0.2077, 0.7139], ["O", 0.5078, 0.6995, 0.573], ["O", 0.8681, 0.6893, 0.7929], ["O", 0.8773, 0.3819, 0.4754], ["O", 0.8516, 0.5843, 0.701], ["Hf", 0.8853, 0.9126, 0.69], ["O", 0.8463, 0.8094, 0.6389], ["Hf", 0.3664, 0.3572, 0.9205], ["O", 0.7304, 0.9489, 0.5712], ["O", 0.3378, 0.5732, 0.8175], ["Hf", 0.4276, 0.0775, 0.752], ["Hf", 0.8764, 0.537, 0.8409], ["O", 0.2691, 0.6043, 0.5942], ["Hf", 0.7173, 0.6575, 0.7436], ["O", 0.7271, 0.4871, 0.9504], ["Al", 0.0921, 0.9048, 0.8636], ["Hf", 0.328, 0.212, 0.636], ["Hf", 0.1756, 0.4569, 0.8163], ["Hf", 0.5333, 0.5338, 0.8227], ["O", 0.5553, 0.5598, 0.4856], ["O", 0.9829, 0.7986, 0.5535], ["O", 0.3904, 0.3884, 0.6467], ["O", 0.7779, 0.6015, 0.5866], ["Hf", 0.1059, 0.9652, 0.5723], ["O", 0.2712, 0.3455, 0.859], ["O", 0.013, 0.7893, 0.7224], ["O", 0.3071, 0.9487, 0.9594], ["O", 0.957, 0.0711, 0.5956], ["O", 0.6393, 0.1205, 0.9877], ["O", 0.7304, 0.7197, 0.5124], ["O", 0.9759, 0.4429, 0.7858], ["Al", 0.356, 0.0894, 0.5357], ["Hf", 0.8995, 0.2026, 0.8815], ["O", 0.3845, 0.8802, 0.4717], ["O", 0.54, 0.2973, 0.9473], ["Hf", 0.9696, 0.2529, 0.7717], ["O", 0.1695, 0.2992, 0.7829], ["O", 0.7136, 0.2184, 0.5004], ["Hf", 0.0082, 0.6108, 0.74], ["O", 0.5882, 0.6471, 0.6943], ["O", 0.1707, 0.7641, 0.8785], ["O", 0.925, 0.6655, 0.8848], ["O", 0.4978, 0.073, 0.5056], ["O", 0.716, 0.1828, 0.8942], ["Hf", 0.666, 0.3696, 0.9001], ["O", 0.2411, 0.0631, 0.7696], ["Hf", 0.6082, 0.6519, 0.92], ["O", 0.1697, 0.3189, 0.6408], ["O", 0.4739, 0.7581, 0.9502], ["O", 0.9041, 0.327, 0.6393], ["Hf", 0.8738, 0.881, 0.799]]}, "structure_after_r2scan": {"lattice_angstrom": [[10.88, 0.0, 0.0], [0.0, 10.88, 0.0], [0.0, 0.0, 29.643]], "sites_fractional": [["Si", 0.989, 0.9727, 0.4621], ["Si", 0.2869, 0.2661, 0.4596], ["Si", 0.983, 0.4854, 0.4625], ["Si", 0.2798, 0.7715, 0.4638], ["Si", 0.4801, 0.9911, 0.457], ["Si", 0.7809, 0.2762, 0.4566], ["Si", 0.4832, 0.4763, 0.4489], ["Si", 0.7733, 0.771, 0.4608], ["Si", 0.1298, 0.3748, 0.4189], ["Si", 0.3762, 0.1263, 0.4091], ["Si", 0.1295, 0.8687, 0.4161], ["Si", 0.3695, 0.626, 0.4126], ["Si", 0.6329, 0.3705, 0.4093], ["Si", 0.8873, 0.1243, 0.4165], ["Si", 0.6289, 0.8782, 0.4165], ["Si", 0.8772, 0.6254, 0.4151], ["Si", 0.0064, 0.2514, 0.369], ["Si", 0.2465, 0.9978, 0.3671], ["Si", 0.0026, 0.7489, 0.368], ["Si", 0.2452, 0.4999, 0.3678], ["Si", 0.5037, 0.2489, 0.3648], ["Si", 0.7536, 0.004, 0.3692], ["Si", 0.5018, 0.7518, 0.3686], ["Si", 0.7528, 0.5044, 0.3664], ["Si", 0.125, 0.125, 0.3211], ["Si", 0.375, 0.375, 0.3211], ["Si", 0.125, 0.625, 0.3211], ["Si", 0.375, 0.875, 0.3211], ["Si", 0.625, 0.125, 0.3211], ["Si", 0.875, 0.375, 0.3211], ["Si", 0.625, 0.625, 0.3211], ["Si", 0.875, 0.875, 0.3211], ["Si", 0.0, 0.0, 0.2753], ["Si", 0.25, 0.25, 0.2753], ["Si", 0.0, 0.5, 0.2753], ["Si", 0.25, 0.75, 0.2753], ["Si", 0.5, 0.0, 0.2753], ["Si", 0.75, 0.25, 0.2753], ["Si", 0.5, 0.5, 0.2753], ["Si", 0.75, 0.75, 0.2753], ["Si", 0.125, 0.375, 0.2294], ["Si", 0.375, 0.125, 0.2294], ["Si", 0.125, 0.875, 0.2294], ["Si", 0.375, 0.625, 0.2294], ["Si", 0.625, 0.375, 0.2294], ["Si", 0.875, 0.125, 0.2294], ["Si", 0.625, 0.875, 0.2294], ["Si", 0.875, 0.625, 0.2294], ["Si", 0.0, 0.25, 0.1835], ["Si", 0.25, 0.0, 0.1835], ["Si", 0.0, 0.75, 0.1835], ["Si", 0.25, 0.5, 0.1835], ["Si", 0.5, 0.25, 0.1835], ["Si", 0.75, 0.0, 0.1835], ["Si", 0.5, 0.75, 0.1835], ["Si", 0.75, 0.5, 0.1835], ["Si", 0.125, 0.125, 0.1376], ["Si", 0.375, 0.375, 0.1376], ["Si", 0.125, 0.625, 0.1376], ["Si", 0.375, 0.875, 0.1376], ["Si", 0.625, 0.125, 0.1376], ["Si", 0.875, 0.375, 0.1376], ["Si", 0.625, 0.625, 0.1376], ["Si", 0.875, 0.875, 0.1376], ["Si", 0.9994, 0.9993, 0.0925], ["Si", 0.2476, 0.2549, 0.0888], ["Si", 0.9963, 0.4984, 0.0896], ["Si", 0.2495, 0.749, 0.0925], ["Si", 0.4981, 0.0034, 0.0908], ["Si", 0.7545, 0.2493, 0.0922], ["Si", 0.4937, 0.5018, 0.091], ["Si", 0.7461, 0.7536, 0.0913], ["Si", 0.1126, 0.3722, 0.0399], ["Si", 0.381, 0.1338, 0.043], ["Si", 0.1284, 0.8774, 0.0478], ["Si", 0.3587, 0.6201, 0.0437], ["Si", 0.6242, 0.3719, 0.0483], ["Si", 0.8774, 0.1226, 0.0459], ["Si", 0.6226, 0.8794, 0.0445], ["Si", 0.8702, 0.6289, 0.0448], ["Si", 0.0189, 0.2103, 0.9946], ["Si", 0.238, 0.0171, 0.0028], ["Si", 0.0195, 0.7379, 0.0035], ["Si", 0.2384, 0.4935, 0.9936], ["Si", 0.5386, 0.2293, 0.998], ["Si", 0.7413, 0.0164, 0.9998], ["Si", 0.5002, 0.7389, 0.0041], ["Si", 0.7162, 0.5218, 0.0042], ["Hf", 0.4233, 0.7541, 0.7067], ["O", 0.0359, 0.5523, 0.6125], ["Hf", 0.2333, 0.1756, 0.8321], ["O", 0.7999, 0.2071, 0.8108], ["O", 0.6966, 0.1931, 0.6006], ["O", 0.8042, 0.0759, 0.6638], ["Hf", 0.5908, 0.2313, 0.5479], ["Hf", 0.5387, 0.8462, 0.8235], ["O", 0.397, 0.829, 0.6496], ["O", 0.3401, 0.3757, 0.9863], ["O", 0.5381, 0.9838, 0.8753], ["O", 0.6857, 0.4439, 0.6523], ["O", 0.4252, 0.1777, 0.5797], ["O", 0.5827, 0.404, 0.5587], ["O", 0.3592, 0.8708, 0.8375], ["Hf", 0.0829, 0.6277, 0.9138], ["O", 0.4905, 0.4739, 0.894], ["O", 0.2413, 0.7282, 0.5154], ["Hf", 0.0359, 0.1827, 0.6485], ["O", 0.9271, 0.9214, 0.8704], ["O", 0.113, 0.6261, 0.7934], ["Hf", 0.3614, 0.9912, 0.8991], ["O", 0.5104, 0.4477, 0.7566], ["O", 0.1153, 0.5254, 0.7005], ["O", 0.1312, 0.1126, 0.9851], ["O", 0.8133, 0.2905, 0.7282], ["O", 0.7238, 0.4981, 0.7834], ["Hf", 0.6161, 0.5804, 0.5457], ["Hf", 0.2482, 0.7413, 0.8103], ["Hf", 0.8635, 0.5146, 0.6368], ["O", 0.3563, 0.5872, 0.6895], ["Al", 0.7957, 0.0631, 0.6022], ["O", 0.9634, 0.2303, 0.9434], ["O", 0.8464, 0.3751, 0.8777], ["O", 0.0526, 0.9896, 0.6779], ["Hf", 0.8113, 0.7916, 0.5715], ["O", 0.2599, 0.19, 0.5059], ["O", 0.6102, 0.6301, 0.9942], ["Hf", 0.7362, 0.2639, 0.6663], ["O", 0.1847, 0.1032, 0.6136], ["O", 0.5626, 0.6912, 0.7816], ["O", 0.9431, 0.0101, 0.7587], ["O", 0.7226, 0.7747, 0.9143], ["Hf", 0.662, 0.3173, 0.7669], ["Hf", 0.122, 0.9426, 0.7396], ["O", 0.4828, 0.9031, 0.7539], ["O", 0.5935, 0.1407, 0.769], ["O", 0.6903, 0.5428, 0.8649], ["O", 0.5817, 0.2894, 0.7015], ["O", 0.299, 0.954, 0.5577], ["O", 0.7665, 0.839, 0.7376], ["O", 0.2627, 0.7995, 0.7443], ["O", 0.4153, 0.1297, 0.8197], ["O", 0.0349, 0.5491, 0.5087], ["Hf", 0.3461, 0.7836, 0.5865], ["O", 0.3757, 0.1243, 0.69], ["O", 0.1077, 0.6238, 0.9845], ["O", 0.8166, 0.9754, 0.9554], ["O", 0.1891, 0.0204, 0.8717], ["Hf", 0.222, 0.4993, 0.6476], ["O", 0.0591, 0.0062, 0.5091], ["O", 0.3486, 0.1702, 0.9048], ["Al", 0.8587, 0.8516, 0.921], ["O", 0.5172, 0.6985, 0.8616], ["Hf", 0.1031, 0.6531, 0.5588], ["Hf", 0.619, 0.121, 0.8381], ["O", 0.0849, 0.8674, 0.805], ["O", 0.1623, 0.8072, 0.6011], ["O", 0.5889, 0.3265, 0.8345], ["Hf", 0.515, 0.4677, 0.6876], ["O", 0.8737, 0.8787, 0.4741], ["O", 0.9864, 0.7869, 0.9516], ["O", 0.7056, 0.9459, 0.8189], ["O", 0.395, 0.3694, 0.4731], ["O", 0.0613, 0.4899, 0.867], ["O", 0.2298, 0.5041, 0.9352], ["O", 0.0313, 0.1812, 0.8364], ["O", 0.0404, 0.207, 0.7132], ["O", 0.5056, 0.6977, 0.5724], ["O", 0.8634, 0.6887, 0.7928], ["O", 0.8754, 0.3835, 0.4756], ["O", 0.8502, 0.5848, 0.7002], ["Hf", 0.8812, 0.9131, 0.6892], ["O", 0.8453, 0.8092, 0.6384], ["Hf", 0.3609, 0.3561, 0.9202], ["O", 0.7295, 0.95, 0.5709], ["O", 0.3336, 0.5727, 0.8154], ["Hf", 0.4238, 0.075, 0.752], ["Hf", 0.8726, 0.534, 0.8404], ["O", 0.2671, 0.6036, 0.5934], ["Hf", 0.7158, 0.6578, 0.7436], ["O", 0.7222, 0.4867, 0.9498], ["Al", 0.0872, 0.901, 0.8633], ["Hf", 0.326, 0.2112, 0.6358], ["Hf", 0.1717, 0.4549, 0.8154], ["Hf", 0.5287, 0.5321, 0.8223], ["O", 0.5541, 0.5606, 0.4853], ["O", 0.9822, 0.7992, 0.554], ["O", 0.3874, 0.3874, 0.6472], ["O", 0.7757, 0.6035, 0.5866], ["Hf", 0.1047, 0.9654, 0.5723], ["O", 0.2682, 0.3474, 0.8584], ["O", 0.0066, 0.7903, 0.7232], ["O", 0.3024, 0.9505, 0.9596], ["O", 0.9554, 0.0734, 0.5955], ["O", 0.6359, 0.1181, 0.9871], ["O", 0.7316, 0.7183, 0.5116], ["O", 0.9731, 0.4402, 0.7846], ["Al", 0.3554, 0.0901, 0.5353], ["Hf", 0.896, 0.2036, 0.8819], ["O", 0.3837, 0.8807, 0.4719], ["O", 0.534, 0.2929, 0.9464], ["Hf", 0.9668, 0.2481, 0.7713], ["O", 0.1678, 0.2955, 0.7829], ["O", 0.7139, 0.2193, 0.5008], ["Hf", 0.0059, 0.6102, 0.7395], ["O", 0.5839, 0.6495, 0.6949], ["O", 0.1648, 0.7602, 0.8777], ["O", 0.9195, 0.6607, 0.8845], ["O", 0.4972, 0.0727, 0.5052], ["O", 0.7121, 0.1822, 0.8936], ["Hf", 0.6609, 0.3688, 0.8998], ["O", 0.2382, 0.0601, 0.7699], ["Hf", 0.6041, 0.6513, 0.9199], ["O", 0.1677, 0.3194, 0.6397], ["O", 0.4718, 0.7592, 0.9505], ["O", 0.9017, 0.3293, 0.6394], ["Hf", 0.8702, 0.8807, 0.7983]]}, "definitions": "The barrier for holes is the channel's valence edge less the insulator's, and that for electrons is the insulator's conduction edge less the channel's. By our own rule, the glass's valence edge passes over one filled level for every 20 anions, which in oxides usually puts it 0.2 to 0.7 eV under the highest, and with nitrogen can put it further. Its conduction edge passes over up to as many empty levels that are spread over fewer than ten atoms.", "run_times": ["r²SCAN and HSE06 on the channel's crystal in our DFT code (8 atoms): 26 s on 16 vCPUs (Intel Xeon).", "melt, quench and vibrations of the glass with PET-MAD, 6 runs (103 atoms): 2,058 to 2,235 s each on 4 vCPUs (AMD EPYC).", "r²SCAN relaxation of the glass in our DFT code, 6 runs (103 atoms): 117 to 565 s each on 16 vCPUs (AMD EPYC, Intel Xeon).", "levels of the glass in our DFT code, once with HSE06 and twice with dielectric-dependent PBE0, 6 runs (103 atoms): 446 to 1,844 s each on 16 vCPUs (AMD EPYC, Intel Xeon).", "melt and quench of the insulator on the channel with PET-MAD, 10 runs (216 atoms): 785 to 1,199 s each on 16 vCPUs (AMD EPYC, Intel Xeon).", "r²SCAN relaxation of the stack in our DFT code, 10 runs (216 atoms): 155 to 498 s each on 16 vCPUs (AMD EPYC, Intel Xeon)."]}